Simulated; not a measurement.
{"formula": "Ba2BeP2", "space_group": "Ibam", "property": "band gap", "method": {"name": "HSE06, without phonons or spin–orbit coupling, but for the values that name the coupling", "program": "dft", "known_error": "In our tests on 150 semiconductors to which it gave 1 to 4 eV, HSE06 missed the measured gap by 0.3 eV on average, and was up to about 1 eV too narrow in ionic ones."}, "notes": ["Coordinates of k are in the reciprocal axes of the conventional cell."], "values": {"band_gap_eV": 1.09, "gap_type": "indirect", "valence_top_at": "zone-boundary point k = (0.5, 0.5, 0)", "conduction_bottom_at": "zone-boundary point k = (0, 1, 0)", "least_direct_gap_eV": 1.17, "least_direct_gap_at": "zone-boundary point k = (0, 1, 0)", "band_gap_with_spin_orbit_eV": 1.09}, "structure": {"cell": {"a": 6.646, "b": 13.024, "c": 6.109}, "sites": [["Ba", "8j", 0.1952, 0.3609, 0], ["Be", "4a", 0, 0, 0.25], ["P", "8j", 0.1818, 0.0976, 0]], "relaxed_in": "r²SCAN+rVV10", "starting_structure": "a calculated one, made by putting other elements into a structure from the Materials Project or the Crystallography Open Database and relaxing it with the learned potential PET-OMat"}, "ground_state": {"method": "r²SCAN+rVV10", "program": "dft", "energy_above_hull_meV_per_atom": 0, "band_gap_eV": 0.7, "magnetic_order": "none"}, "notes_on_the_results": {"notes": ["Spin–orbit coupling doesn't change the gap in r²SCAN on this structure, and so is taken not to change HSE06's."]}, "run_times": {"this_property": ["HSE06 single point with band energies, 2 runs (10 atoms, 48 k-points, bands at 1 k-point): 9 to 10 s each on 16 vCPUs (AMD EPYC).", "r²SCAN single point, 2 runs (10 atoms): 6 s (32 k-points) and 11 s (147 k-points) on 4 vCPUs (AMD EPYC).", "r²SCAN single point with band energies (10 atoms, 96 k-points, bands at 97 k-points): 7 s on 16 vCPUs (AMD EPYC).", "r²SCAN single point with band energies (10 atoms, 96 k-points, bands at 11 k-points): 8 s on 4 vCPUs (AMD EPYC).", "r²SCAN+SOC single point with band energies (10 atoms, 48 k-points, with a search for the band edges over many further k-points): 9 s on 16 vCPUs (AMD EPYC).", "Together these used 11 vCPU-minutes.", "Of these, the runs added for a study of the band edges with spin–orbit coupling (methods run: r²SCAN, r²SCAN+SOC) used 5.9 vCPU-minutes.", "A calculation may also rest on runs that weren't added for it."]}}